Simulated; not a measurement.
{"formula": "Sr2AgSn3", "space_group": "Pmm2", "property": "orbital make-up of the electronic states", "method": {"name": "r²SCAN, with Löwdin's projections of the states", "program": "our DFT code", "known_error": "In our tests on 61 crystals, our DFT code and VASP agreed within 0.05 eV on a centre and 1 point on a share nine times in ten, but another choice of orbitals often changes a share by 10 to 60% of itself, and typically moves a centre by 0.1 eV, or by 0.3 for an early metal's d and 0.7 for a metal's p."}, "notes": ["Our DFT code projects the states on free atoms' orbitals, made orthogonal by Löwdin's method, and our own script averages over energy, so counts and shares are approximate.", "A shell's centre is the mean energy of the middle 80% of its filled states, over all its element's atoms, and its marks are the means around their 10% and 90% points. Its count includes its share of the bonds, so a formally empty shell has one too.", "Energies are from the Fermi level, and states are counted down to −12 eV, or −17 for Sn 5s and Sn 5p. A shell may have gaps between its marks, so its centre is a mean and needn't be a level. Weight in a distant band can pull a mark far out, and the centre too.", "Densities of states are of both spins, and are converged to about 5%, except beside narrow peaks and in dips. Those at the Fermi level are averaged over about 0.1 eV, so beside a steep edge they take in its tail.", "The rest of the states lies in shells that aren't named, such as most elements' outer s, or in no orbital, as between the atoms. Most metals' empty p shells aren't projected on, so their neighbours' counts and shares take in part of that weight.", "The empty d shell of Sr is projected on for the shares, and not for the counts.", "The d shell of Sr is wide enough to take in part of the neighbours' states, so its weight at the Fermi level can be too high.", "These states are calculated without spin–orbit coupling, which would split Sn 5p."], "values": {"filled_shells": {"Ag 4d": {"electrons_per_atom": 9.8, "centre_eV": -5.15, "lower_mark_eV": -5.8, "upper_mark_eV": -4.5}, "Sn 5s": {"electrons_per_atom": 1.5, "centre_eV": -7.58, "lower_mark_eV": -9.5, "upper_mark_eV": -3.3}, "Sn 5p": {"electrons_per_atom": 3.4, "centre_eV": -2.33, "lower_mark_eV": -6.1, "upper_mark_eV": -0.5}}, "states_at_the_fermi_level_per_eV_per_atom": 0.34, "mean_states_per_eV_per_atom_in_ranges_from_the_fermi_level": {"−1.5 to 0 eV": 0.5, "−0.3 to 0 eV": 0.4, "0 to 0.3 eV": 0.29, "0 to 1.5 eV": 0.39}, "shares_at_the_fermi_level_percent": {"Sn 5p": 52, "Sr 4d": 34, "Sn 5s": 5, "Ag 4d": 2, "the rest": 6}, "states_at_the_fermi_level_per_eV_per_atom_of_its_element": {"Sr 4d": 0.35, "Ag 4d": 0.046, "Sn 5s": 0.037, "Sn 5p": 0.36}}, "structure": {"cell": {"a": 4.745, "b": 4.829, "c": 8.143}, "sites": [["Sr", "1a", 0, 0, 0], ["Sr", "1b", 0, 0.5, 0.4975], ["Ag", "1c", 0.5, 0, 0.3188], ["Sn", "1c", 0.5, 0, 0.6492], ["Sn", "1d", 0.5, 0.5, 0.18], ["Sn", "1d", 0.5, 0.5, 0.8364]], "relaxed_in": "r²SCAN", "starting_structure": "a calculated one from the Alexandria database"}, "ground_state": {"method": "r²SCAN", "program": "our DFT code", "energy_above_hull_meV_per_atom": 39, "magnetic_order": "none"}, "notes_on_the_results": {"notes": ["Within 1.5 eV of the Fermi level the density of states, per eV and atom and averaged over about 0.1 eV, is highest (0.72) at −1.45 eV. Within 1.5 eV of the Fermi level it is lowest (0.28) at +0.20 eV."]}, "run_times": {"this_property": ["Our DFT code, r²SCAN single point with density of states, 2 runs (6 atoms, 320 k-points, 1,568-point k-mesh for the density of states): 33 to 36 s each on 16 vCPUs (AMD EPYC).", "Of these, the runs added for the analysis of the shells (methods run: r²SCAN) used 9.6 vCPU-minutes.", "Of these, the runs added for the analysis of the Fermi level (methods run: r²SCAN) used 8.8 vCPU-minutes.", "A calculation may also rest on runs that weren't added for it."]}}